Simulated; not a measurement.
{"formula": "Ir2VGa", "space_group": "I4/mmm", "property": "Mössbauer parameters", "of": {"nucleus": "193Ir"}, "method": {"name": "r²SCAN", "program": "dft", "known_error": "These runs use the DFT code's usual PAW data, as the ground state did."}, "notes": ["The hyperfine field rests on the calculated magnetic order, leaves out its orbital and dipolar parts, which can be as large, and isn't given as a value. It has hardly been tested at this nucleus, and may be several times off.", "Spin–orbit coupling is left out, which can move the gradients at and beside Ir. In our tests it moved some heavy elements' by next to nothing, and Bi's in Bi₂Se₃ by over half.", "The gradients are those of the magnetic state, whose order, uneven filling of the orbitals or slight distortion can give a site a gradient or an asymmetry that the structure's symmetry forbids.", "The remaining notes are on the crystal's structure and ground state.", "r²SCAN can give a metal moments that are too large, or that the real one lacks, and can choose the wrong order."], "caution": "The crystal's structure or ground state is in some doubt; see the notes after the results.", "values": {"sites": {"Ir": {"isomer_shift_mm_per_s": 0.09, "quadrupole_splitting_mm_per_s": 1.76, "Vzz_1e21_V_per_m2": 11.4, "asymmetry": 0.05, "Vzz_axis": "along c", "contact_hyperfine_field_T": null}}}, "structure": {"cell": {"a": 3.966, "c": 7.046}, "sites": [["Ir", "4d", 0, 0.5, 0.25], ["V", "2a", 0, 0, 0], ["Ga", "2b", 0, 0, 0.5]], "relaxed_in": "r²SCAN", "starting_structure": "a calculated one from the Alexandria database"}, "ground_state": {"method": "r²SCAN", "program": "dft", "energy_above_hull_meV_per_atom": 8, "magnetic_order": "ferromagnetic"}, "notes_on_the_results": {"notes": ["The parameters are for atoms at rest. Velocities are for the γ ray of 73 keV. The splitting has the sign of eQVzz, for the ground level's tabulated quadrupole moment Q of +751 mb (Stone, IAEA, INDC(NDS)-0833, 2021).", "At Ir the calculation gives a contact hyperfine field of −15.6 T, counted as positive along the crystal's net spin moment.", "By Löwdin's projections in the DFT code, Ir's d orbitals hold 8.03 electrons, and dxy + dx²−y² − (dxz + dyz)/2 − dz² is −0.09, with z along the axis of Vzz. These counts move charge from anions to cations, so they compare only between sites with like neighbours, and to about 0.03 electron. A positive imbalance makes Vzz more positive, but uneven p orbitals, which aren't counted, often outweigh it.", "The isomer shift is against Ir metal, from the density at the nucleus by a straight line that is fitted to the measured shifts of 7 sites. So few sites make the known error itself unsure, and five of them are complex ions, which we calculated in salts of our own choice.", "The remaining notes are on the crystal's structure and ground state.", "In its magnetic order, a distortion shifts atoms by up to 0.03 Å, which is averaged out in the structure that is given."]}, "run_times": {"this_property": ["r²SCAN single point with electric field gradients (8 atoms, 3,584 k-points, spin-polarised): 32 s on 16 vCPUs (Intel Xeon).", "r²SCAN single point with electric field gradients on a coarser k-mesh as a check (8 atoms, 1,690 k-points, spin-polarised): 3.3 min on 4 vCPUs (Intel Xeon).", "r²SCAN single point (8 atoms, 1,944 k-points, spin-polarised): 50 s on 16 vCPUs (AMD EPYC).", "Together these used 35 vCPU-minutes."]}}